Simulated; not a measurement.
{"formula": "BaAu5", "space_group": "P6/mmm", "property": "surface energy and work function", "of": {"face": "(1 0 -1 0)", "termination": "half a plane of BaAu, with Au at 1.68 Å beneath it as cut"}, "method": {"name": "r²SCAN on a slab", "program": "dft", "known_error": "In our r²SCAN tests, work functions were 0.2 eV too low on average and up to 0.7 (37 faces of 16 crystals), and five elements' mean surface energies within 21% of measurement; compounds' are untested."}, "notes": ["The surface stress is rough: in our test on one face of a metal, it went from 0.8 to 1.9 N/m with the mesh and the thickness.", "The cut leaves half of one plane on each side, and a face that ends in a whole plane can have very different values.", "The cut breaks 34.0 Ba–Au (3.37 to 3.69 Å) and 18.9 Au–Au (2.82 to 3.37 Å) bonds per nm², for the two new faces together.", "The slab is bare and stoichiometric. A learned potential (PET-OMat) chose its cut and starting positions, from which r²SCAN relaxed it. A reconstruction may have been missed, and no other thickness was tried.", "The values leave out spin–orbit coupling."], "structure": {"cell": {"a": 5.829, "c": 4.538}, "sites": [["Ba", "1a", 0, 0, 0], ["Au", "2c", "1/3", "2/3", 0], ["Au", "3g", 0.5, 0, 0.5]], "relaxed_in": "r²SCAN", "starting_structure": "a measured one from the Crystallography Open Database", "slab": {"atoms": 36, "thickness_A": 15.1, "surface_cell": {"a": 5.83, "b": 9.08, "gamma": 90.0}}}, "values": {"surface_energy_J_per_m2": 0.83, "work_function_eV": 3.04, "tensile_surface_stress_averaged_over_directions_N_per_m": 1.3, "outer_atoms_move_out_from_slab_middle_A": {"Ba": -0.08, "Au": -0.06}}, "ground_state": {"method": "r²SCAN", "program": "dft", "energy_above_hull_meV_per_atom": 0, "magnetic_order": "none"}, "notes_on_the_results": {"notes": ["Another cut of this face gives 0.76 J/m², as the mean of its two sides.", "Another cut of this face gives 0.77 J/m², as the mean of its two sides."]}, "run_times": {"this_property": ["The learned potential PET-OMat, first guess at the structure, which DFT may not use (6 atoms): 8 s on 4 vCPUs (Intel Xeon).", "The learned potential PET-OMat, screening and relaxations of candidate slabs, 4 runs (at most 112 atoms): from 40 s (1 face) to 4.1 min (12 faces) on 16 vCPUs, summing to 6.5 min.", "r²SCAN relaxation in a fixed cell, 7 runs (cell with vacuum): from 42 s (24 atoms, 49 k-points, 4 steps) to 4.4 min (60 atoms, 15 k-points, 4 steps) on 16 vCPUs (Intel Xeon), summing to 16 min.", "r²SCAN single point, 11 runs: from 14 s (24 atoms, 100 k-points, cell with vacuum) to 5.5 min (48 atoms, 60 k-points, cell with vacuum) on 16 vCPUs, summing to 17 min.", "r²SCAN single point, 3 runs (6 atoms): from 28 s (1,500 k-points) to 1.7 min (1,728 k-points) on 4 vCPUs (Intel Xeon), summing to 3.7 min.", "Together these used 11 vCPU-hours.", "These runs were for 7 cuts of its faces together."]}}